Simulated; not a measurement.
{"formula": "CaTa2O6", "space_group": "Pm-3", "property": "effective masses", "method": {"name": "r²SCAN without spin–orbit coupling or phonons, as the bare bands' conductivity masses, averaged over each edge's carriers at 300 K", "program": "The DFT code and BoltzTraP2 26.3.1", "known_error": "We have no test on bands as narrow as its holes', whose masses depend strongly on the functional, and whose real carriers often hop as small polarons, while in our tests the electrons' masses of 12 semiconductors were 8% off HSE06's."}, "notes": ["The distance to the next band is the least at one k-point, among the states within 0.1 eV of the edge.", "Spin–orbit coupling on its heavy atoms can change the masses markedly.", "The remaining notes are on the crystal's structure and ground state.", "A real form can lie above another if it is made at high pressure or temperature. DFT can also misrank two forms, as r²SCAN puts rutile above anatase, and hcp Co above bcc.", "The gap in r²SCAN is typically 20 to 30% too narrow, by our tests.", "With spin–orbit coupling a gap in r²SCAN is usually too narrow, so it needn't be nearer the real one than the gap without."], "caution": "The crystal's structure or ground state is in some doubt; see the notes after the results.", "values": {"electron_mass_mₑ": 0.52, "electron_density_of_states_mass_mₑ": 2.2, "effective_density_of_conduction_states_at_300_K_per_cm3": 7.9e+19, "conduction_bottom_at": "Γ", "distance_to_the_next_conduction_band_eV": 0.0, "hole_mass_mₑ": 4.3, "hole_density_of_states_mass_mₑ": 8.0, "effective_density_of_valence_states_at_300_K_per_cm3": 5.7e+20, "valence_top_at": "Γ", "distance_to_the_next_valence_band_eV": 0.0}, "structure": {"cell": {"a": 7.781}, "sites": [["Ca", "1a", 0, 0, 0], ["Ca", "3c", 0, 0.5, 0.5], ["Ta", "8i", 0.2508, 0.2508, 0.2508], ["O", "12j", 0, 0.2226, 0.2747], ["O", "12k", 0.5, 0.2895, 0.2173]], "relaxed_in": "r²SCAN", "starting_structure": "a calculated one from the Materials Project"}, "ground_state": {"method": "r²SCAN", "program": "dft", "energy_above_hull_meV_per_atom": 87, "magnetic_order": "none"}, "notes_on_the_results": {"notes": ["Three bands meet at the conduction bottom.", "Three bands meet at the valence top.", "The remaining notes are on the crystal's structure and ground state.", "The crystal lies 87 meV per atom above another structure of this formula, a measured one (COD 9012587) in space group Pnma.", "The ground state's band edges weren't searched for again with spin–orbit coupling, so its gap with that may be too wide."]}, "run_times": {"this_property": ["r²SCAN single point with band energies, 6 runs (36 atoms, 3×3×3 k-mesh): from 9 s (bands at 12 k-points) to 44 s (bands at 320 k-points) on 16 vCPUs (AMD EPYC), summing to 3.3 min.", "r²SCAN single point with band energies (36 atoms, 3×3×3 k-mesh, bands at 1 k-point): 8 s on 4 vCPUs (AMD EPYC).", "BoltzTraP2, band interpolation and Boltzmann transport (36 atoms, 13 bands, 477 irreducible k-points): 8 s on 4 vCPUs (AMD EPYC).", "Together these used 54 vCPU-minutes."]}}